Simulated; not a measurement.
{"formula": "Sr2Pd6AlP", "space_group": "R-3m", "property": "optical response and colour of a metal", "method": {"name": "r²SCAN", "program": "dft", "known_error": "In our tests on 21 metals, its reflectance near 633 nm missed the measured one by 4 percentage points in the median, but by 19 to 28 in copper, TiN and AuAl₂, and in an earlier test by 38 in VN."}, "notes": ["The spectrum is that of independent particles, without local fields or spin–orbit coupling. The free electrons' damping isn't calculated, but taken as 0.1 eV. The transitions between bands are smeared by 0.1 eV, and their lifetimes, which would smooth peaks and dips, are left out.", "A reflectance is a flat surface's at normal incidence, and the colour is that of its mirror reflection in daylight. They and ε are means over polarisations. The film is free-standing and has that mean ε, and the sunlight is AM1.5G. The sphere is far smaller than the wavelength, and a value for a range is a mean over photon energy. The dip is the lowest clear local minimum from 390 to 750 nm, and its place is only rough."], "caution": "Some of these results are doubtful; see the notes after them.", "structure": {"cell": {"a": 6.411, "c": 17.14}, "sites": [["Sr", "6c", 0, 0, 0.2797], ["Pd", "18h", 0.1419, 0.8581, 0.112], ["Al", "3a", 0, 0, 0], ["P", "3b", 0, 0, 0.5]], "relaxed_in": "r²SCAN", "starting_structure": "a calculated one from the Alexandria database"}, "values": {"unscreened_plasma_energy_of_free_electrons_eV": null, "polarisation_of_plasmon_and_onset": "none, as they are those of the mean ε", "lowest_plasmon_eV": null, "interband_onset_eV": null, "reflectance_percent": {"450 nm": 49, "550 nm": 49, "633 nm": 50, "650 nm": 50}, "permittivity_at_633_nm": {"ε1": 0.68, "ε2": 16}, "dip_in_reflectance": {"wavelength_nm": 460, "reflectance_percent": 48}, "interband_ε2": {"0.5 eV": 47, "0.75 eV": 48, "1 eV": 38, "1.25 eV": 27, "1.5 eV": 22, "2 eV": 16, "3 eV": 11, "5 eV": 4.8}, "colour_CIELAB": {"L*": 75, "a*": 2, "b*": 0, "C*": 2}, "sunlight_absorbed_by_an_opaque_piece_percent": 45, "daylight_through_a_10_nm_film_percent": 30, "width_of_hyperbolic_range_eV": 0.0, "absorption_of_a_small_sphere_in_water_um2_per_um3": {"400 to 700 nm": 19, "700 to 1350 nm": 5.4}, "mean_interband_ε2_from_800_to_2500_nm": 37}, "ground_state": {"method": "r²SCAN", "program": "dft", "energy_above_hull_meV_per_atom": 64, "magnetic_order": "none"}, "notes_on_the_results": {"notes": ["In this method it is a semimetal, whose few free carriers depend on how the Fermi level is smeared. Their plasma energy comes out about 1.0 eV (1.1 across c and 0.8 along c), which is too rough to count as a value, and the plasmon gets none either.", "Up to 8 eV, the mean ε₂ of the transitions between bands has a local peak of 52 at 0.6 eV. It is already over 1 at 0.3 eV, the lowest energy that is looked at, so no onset is given.", "At 633 nm, by axis, ε is −1.3 + 14i across c and 4.7 + 20i along c.", "Between 0.5 and 5 eV, a small sphere of it in water absorbs with its most prominent peak at 3.92 eV, where its cross-section for each volume is 78 μm² per μm³ and ε is −1.6 + 4.4i for the polarisation that absorbs most. The sphere's plasmon needs ε₁ near −3.5 and a small ε₂.", "From 1.03 eV to 2.45 eV, ε₁ is negative for one polarisation and positive for another, and that is the widest of several such stretches. But to count as hyperbolic it has to be larger in size than ε₂ in both, and no such range is 0.05 eV wide. Within that stretch it comes nearest at 1.60 eV, where ε is −5.9 + 18i across c and 9.5 + 25i along c.", "The remaining notes are on the crystal's structure and ground state.", "The ground state's bands, in r²SCAN, touch or overlap only slightly, and that functional can close a real gap."]}, "run_times": {"this_property": ["r²SCAN single point with independent-particle optics (10 atoms, 7×7×7 k-mesh, 168 bands, k·p interpolation between the k-points): 2.1 min on 4 vCPUs (AMD EPYC)."]}}